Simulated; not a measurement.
{"formula": "BaAs2", "space_group": "Pc", "property": "point defect", "of": {"defect": "Ge on As's site", "site": ["As", "2a", 0.1051, 0.4885, 0.2394]}, "method": {"name": "HSE06 supercell at one k-point, with the atoms held where r²SCAN+rVV10 left them after a search in PBEsol, and corrected for its size", "program": "VASP 6.6.1, with our DFT code for the band gap and the permittivities, and pydefect 0.10.1 for the correction", "known_error": "Only two deep acceptors' levels were checked, which were 0.06 and 0.13 eV deeper than measured."}, "notes": ["Only the nearest neighbours are listed, so longer bonds may be left out."], "caution": "Some of these results are doubtful; see the notes after them.", "values": {"host_band_gap_eV": 0.82, "stable_charges": [0, -1], "transition_levels": [{"charges": "0/-1", "above_valence_band_eV": null, "below_conduction_band_eV": null}]}, "structure": {"cell": {"a": 6.58, "b": 12.606, "c": 8.099, "beta": 127.96}, "sites": [["Ba", "2a", 0, 0.0771, 0], ["Ba", "2a", 0.2791, 0.2741, 0.5697], ["Ba", "2a", 0.5516, 0.4163, 0.2027], ["As", "2a", 0.1051, 0.4885, 0.2394], ["As", "2a", 0.4305, 0.0777, 0.9055], ["As", "2a", 0.5727, 0.1083, 0.4622], ["As", "2a", 0.7189, 0.155, 0.2526], ["As", "2a", 0.8529, 0.3439, 1.0026], ["As", "2a", 0.898, 0.3467, 0.7138]], "relaxed_in": "r²SCAN+rVV10", "starting_structure": "a measured one from the Crystallography Open Database"}, "ground_state": {"method": "r²SCAN+rVV10", "program": "our DFT code", "energy_above_hull_meV_per_atom": 0, "magnetic_order": "none"}, "notes_on_the_results": {"notes": ["Charges from +3 to −1 were calculated, in a supercell of 54 atoms whose images lie 10.4 Å apart. There, at one mean-value k-point, away from Γ, VASP relaxed 19 defect structures with PBEsol, and then, with r²SCAN+rVV10, the best at each charge that the defect held. A relaxation stops, often at its first step in the second functional, once it is predicted to gain under 4 meV more in the first or 8 meV in the second, and that gain is counted. One that runs out of steps may have up to 50 meV left. The size correction (after Kumagai and Oba) uses a static permittivity of 16 to 22 by axis. Of three sites it is on the one that is lowest at a charge of −1, by 0.02 and 0.21 eV in PBEsol. Its other charges were started only there, and on another site its levels may differ. Of the six sites that As has, only three were calculated.", "VASP then ran HSE06 on five of the defect's structures and on the perfect cell, with the atoms held. Those are the states that were stable in r²SCAN or might become so, and the hybrid hasn't tested any other charge. The valence-band top is the perfect cell's highest level, moved by r²SCAN's step from its k-point to the true top, and the gap of 0.8 eV is HSE06's by our DFT code.", "A carrier is widely spread in the hybrid. In so small a cell its exchange with itself and the size correction then make its level too deep, so that isn't settled. In our tests such acceptors came out 0.15 to 0.35 eV deeper than measured.", "As the Fermi level rises through the gap, the defect's charge goes from 0 to −1. (0/−1) isn't settled, and came out 0.23 eV above the valence-band top and 0.59 eV below the conduction-band bottom. No positive state was found to be stable in the gap (though the crossing (+2/0) lies only 0.01 eV inside the valence band).", "Counting from the valence-band top, the study from r²SCAN+rVV10's energies, in the same gap, has (0/−1) shallow, about 0.034 eV from the valence-band top by a hydrogen-like model.", "At a charge of −1, it has 2 As at 2.42 to 2.46 Å, where As had 2 As at 2.42 Å. At a charge of 0, with one unpaired electron and 36% of the atoms' spin on one Ge and two As, it has 2 As at 2.41 to 2.46 Å, where As had 2 As at 2.42 Å.", "At a charge of 0 a carrier has a wide orbital, which in so small a cell gains up to 0.08 eV too much by exchange with itself, so it may be bound that much less.", "The remaining notes are on the crystal's structure and ground state.", "At its size, the gap in r²SCAN+rVV10 is typically 20 to 40% too narrow, by our tests, and can be under half the real one."]}, "run_times": {"this_property": ["Our DFT code, r²SCAN single point (18 atoms, 18 k-points): 29 s on 4 vCPUs (AMD EPYC).", "Our DFT code, r²SCAN single point (18 atoms, 80 k-points): 26 s on 16 vCPUs (AMD EPYC).", "Our DFT code, r²SCAN single point with band energies, 2 runs (18 atoms, 48 k-points): 47 s (bands at 21 k-points) and 56 s (bands at 108 k-points) on 16 vCPUs (AMD EPYC).", "Our DFT code, r²SCAN single point with band energies (18 atoms, 40 k-points, bands at 4 k-points): 43 s on 4 vCPUs (AMD EPYC).", "Our DFT code, HSE06 single point with band energies (18 atoms, 32 k-points, bands at 5 k-points): 5.3 min on 32 vCPUs (AMD EPYC).", "Our DFT code, r²SCAN DFPT Γ-point phonons, permittivity and Born charges with their ground state (18 atoms, 80 k-points, 196-point k-mesh for the density and further k-points of its own for the field's response): 11 min on 16 vCPUs (AMD EPYC).", "pydefect, finite-size charge corrections, 24 runs: 2 to 3 s each on 4 vCPUs (AMD EPYC), summing to 59 s.", "Its runs, timed or not, include those on the perfect crystal, and the semilocal search for the defect's structures."]}}